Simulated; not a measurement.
{"formula": "ZnO", "space_group": "P6_3mc", "property": "point defect", "of": {"defect": "Cl on O's site", "site": ["O", "2b", "1/3", "2/3", 0.292]}, "method": {"name": "r²SCAN supercell at one k-point, searched from several starting structures in PBEsol, relaxed in VASP, given its energies by single points in our DFT code, corrected for its size, and set against HSE06's band edges", "program": "VASP 6.6.1 for the supercells' structures, with our DFT code for their energies, our DFT code for the band edges and the permittivity, and pydefect 0.10.1 for the correction", "known_error": "Twenty donors' levels were 0.15 eV from measured ones on average, but the seven deeper than 0.1 eV were 0.4 off and the worst 1.4; formation energies were 0.5 eV off for Schottky and Frenkel pairs, nearly all in halides, and a like calculation of neutral oxygen vacancies was 0.8 eV off. All those tests but the oxygen vacancies' had VASP's energies for the supercells, and not our DFT code's. The cells weren't relaxed again in our DFT code, which would usually change the energies only slightly."}, "notes": ["The remaining notes are on the crystal's structure and ground state.", "A crystal with this formula and space group has been made, but this one began from another, predicted structure, and needn't have the same arrangement of atoms.", "The gap of an oxide of Zn, Cd, In or tetravalent Sn in r²SCAN is often half the real one."], "caution": "Some of these results are doubtful; see the notes after them.", "values": {"host_band_gap_eV": 2.44, "stable_charges": [1, 0], "further_charges_may_be_stable": true, "transition_levels": [{"charges": "+1/0", "above_valence_band_eV": 2.41, "below_conduction_band_eV": 0.03, "kind": "shallow donor"}], "formation_energy_with_fermi_level_at_valence_band_top_eV": {"+1": -1.7, "0": 0.71}, "formation_energy_with_fermi_level_in_mid_gap_eV": -0.48, "growth_for_these_energies": {"favours_the_defect": "most", "chemical_potentials_from_elements_at_0_K_eV": {"Cl": -2.07, "O": -3.26}, "in_equilibrium_with": ["elemental Zn", "solid ZnCl₂ from the Materials Project"]}}, "structure": {"cell": {"a": 3.224, "c": 15.732}, "sites": [["Zn", "2a", 0, 0, 0], ["Zn", "2b", "1/3", "2/3", 0.1665], ["Zn", "2b", "1/3", "2/3", 0.8333], ["O", "2a", 0, 0, 0.1252], ["O", "2b", "1/3", "2/3", 0.292], ["O", "2b", "1/3", "2/3", 0.9588]], "relaxed_in": "r²SCAN", "starting_structure": "a calculated one from the Open Quantum Materials Database"}, "ground_state": {"method": "r²SCAN", "program": "our DFT code", "energy_above_hull_meV_per_atom": 6, "magnetic_order": "none"}, "notes_on_the_results": {"notes": ["Charges from +1 to −1 were calculated, in a supercell of 108 atoms whose images lie 9.7 Å apart. There, at one mean-value k-point, away from Γ, VASP relaxed eleven defect structures with PBEsol, and then, with r²SCAN, the best at each charge that the defect held. A relaxation stops, often at its first step in the second functional, once it is predicted to gain under 4 meV more in the first or 8 meV in the second, and that gain is counted. One that runs out of steps may have up to 50 meV left. The size correction (after Kumagai and Oba) uses a static permittivity of 9.1 to 9.4 by axis. Of three sites it is on the one that is lowest at a charge of +1, by 0.04 and 0.06 eV in PBEsol. Its other charges were started only there, and on another site its levels may differ.", "Aligned by the mean electrostatic potential, HSE06's valence-band top lies 0.91 eV below r²SCAN's, and its conduction-band bottom 0.37 eV above r²SCAN's, whose gap is 1.16 eV with the supercell's settings. Unless it is said below, a deep level stays put while those edges move, so its depth changes by that edge's shift.", "The formation energies and levels are from single points in our DFT code with r²SCAN, at the same k-point, on the structures that VASP relaxed: the perfect cell's and the defect's at a charge of +1. The elements' energies are our DFT code's too, as the chemical potentials are. The structures, the spins, the orbitals that decide which states count and the band masses are VASP's. So are r²SCAN's own gap and band edges above.", "The level (+1/0) is shallow: no deeper state of its electron was found by a search that began in PBEsol, and a hydrogen-like model with a calculated band mass of 0.2 free-electron masses binds it by roughly 0.032 eV.", "At a charge of +1, it has 4 Zn at 2.35 to 2.40 Å, where O had 4 Zn at 1.97 Å.", "At a charge of −1 the extra electrons spread widely from each of the search's usual starting structures that settled in PBEsol, whose conduction band lies too low. So three distorted starting structures were relaxed again at a k-point where that band lies 0.88 eV higher. None gave a settled structure with those electrons localised in the gap. A DX centre isn't ruled out.", "Cl₂ and O₂ are taken as no richer than at 1000 K and 1 bar, and all else is at 0 K. With the Fermi level less than 1.70 eV above the valence-band top its energy is below zero, so it would form until it had pushed the Fermi level back. The supercell's shape and volume were held, and the strain around this Cl reaches its images, so the formation energies may be too high or too low.", "Only the nearest neighbours are listed, so longer bonds may be left out. HSE06 often makes so wide a gap too narrow, by a few tenths of an eV or, in the widest, by over 2 eV, so levels may lie further from one edge or both than is given, and one just inside the true gap may be missed. The edges' error also passes into the formation energies of charged states, and of those with a shallow or localised carrier.", "The remaining notes are on the crystal's structure and ground state.", "The crystal lies 6 meV per atom above another structure of this formula, a measured one (COD 2300450) in space group P6_3mc too but with its atoms arranged differently."]}, "run_times": {"this_property": ["Our DFT code, r²SCAN single point (12 atoms, 98 k-points): 8 s on 4 vCPUs (AMD EPYC).", "Our DFT code, HSE06 single point (12 atoms, 162 k-points): 40 s on 16 vCPUs (AMD EPYC).", "Our DFT code, r²SCAN single point with band energies (12 atoms, 162 k-points, bands at 4 k-points): 9 s on 4 vCPUs (AMD EPYC).", "Our DFT code, r²SCAN DFPT Γ-point phonons, permittivity and Born charges with their ground state (12 atoms, 200 k-points, 675-point k-mesh for the density and further k-points of its own for the field's response): 90 s on 16 vCPUs (AMD EPYC).", "pydefect, finite-size charge corrections, 10 runs: 2 to 4 s each on 4 vCPUs (AMD EPYC), summing to 30 s.", "Our DFT code, r²SCAN single point, 2 runs (108 atoms, 1 k-point): 44 s and 51 s (charged cell) on 4 vCPUs (Intel Xeon).", "Its runs, timed or not, include those on the perfect crystal, and any on an element, but not those behind its hull of competing phases."]}}